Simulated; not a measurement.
{"formula": "AgPS3", "space_group": "C2/m", "property": "pair of antisites", "of": {"defect": "P and S on each other's sites", "charge": 0}, "method": {"name": "r²SCAN supercell, relaxed in a fixed cell", "program": "dft", "known_error": "It wasn't checked against measurement; in our tests larger cells changed it by up to 0.52 eV, and may change it by more where the two atoms aren't neighbours or leave their sites."}, "notes": ["Only the neutral defect was calculated, though in a crystal with a gap a charged one may cost less.", "An element's sites are numbered in the order in which the structure lists them.", "The remaining notes are on the crystal's structure and ground state.", "r²SCAN puts Cu's and Ag's filled d levels too high, so such a compound's gap is typically 0.6 to 1.1 eV too narrow, and can close."], "caution": "The crystal's structure or ground state is in some doubt; see the notes after the results.", "structure": {"cell": {"a": 11.604, "b": 7.022, "c": 7.064, "beta": 129.31}, "sites": [["Ag", "4g", 0, 0.23, 0], ["P", "4i", 0.1523, 0, 0.5886], ["S", "4h", 0, 0.2215, 0.5], ["S", "4i", 0.2, 0, 0.3601], ["S", "4i", 0.3227, 0, 0.9469]], "relaxed_in": "r²SCAN", "starting_structure": "a measured one from the Crystallography Open Database"}, "values": {"energy_to_exchange_two_nearby_atoms_eV": null}, "ground_state": {"method": "r²SCAN", "program": "dft", "energy_above_hull_meV_per_atom": 6, "magnetic_order": "none"}, "notes_on_the_results": {"notes": ["Its energy isn't settled. A pair that lies 0.07 eV above the cheapest fails a check. Of the 25 atoms over 5.1 Å away, it moves 3 by more than the 0.5 Å that is allowed. The largest such move is Ag's 0.69 Å, so the supercell may be too small for it, or the crystal unstable. In a supercell of 60 atoms that repeats every 11.2 Å, the calculation gave 3.06 eV for the exchange of P–S1 (2.13 Å). A lone swap's energy in this crystal may be very different, so nothing here counts as a value. A learned potential (PET-OMat) gave DFT its first guess. P–S3 (1.99 Å) doesn't count, since on relaxing one of the two atoms goes back to its own site.", "The remaining notes are on the crystal's structure and ground state.", "Its volume ends 5% larger than in the measured structure from which it began, which is beyond the usual error."]}, "run_times": {"this_property": ["The learned potential PET-OMat, relaxations of a supercell with an antisite pair, 2 runs (60 atoms, 3 defect positions): 71 to 77 s each on 16 vCPUs (AMD EPYC).", "r²SCAN relaxation in a fixed cell, 8 runs (60 atoms, 6 k-points): from 33 s (10 steps) to 71 s (21 steps) on 16 vCPUs (AMD EPYC), summing to 6.5 min.", "r²SCAN single point, 14 runs (60 atoms): from 24 s to 91 s (both of those: 6 k-points, spin-polarised) on 16 vCPUs, summing to 7.7 min.", "r²SCAN single point, 2 runs (10 atoms): 6 s (36 k-points) and 10 s (108 k-points) on 4 vCPUs (AMD EPYC).", "Together these used 4.5 vCPU-hours.", "Its runs, timed or not, include those on the perfect crystal."]}}